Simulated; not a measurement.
{"formula": "BiCu3Cr4O12", "space_group": "Im-3", "property": "magnetic ground state among collinear orders", "method": {"name": "r²SCAN+U (U = 3 eV on Cu and 1 eV on Cr)", "program": "dft", "known_error": "On oxides and halides with a U in our tests, it told rightly whether a magnet has a net moment or is an antiferromagnet in 158 of 184, missed measured ordered moments by 0.3 μB on average, and gave an order to 10 of 11 that really have none. Its competing phases and elements may have used any of our builds. Put on one zero, their energies agreed within 0.13 meV per atom in nine of ten, but about one magnetic run in fifty ended in another state."}, "notes": ["The moments are spins alone, and a site's is that within a sphere whose radius is about 0.4 of its atom's shortest bond.", "The values with spin–orbit coupling rest on a further run, with no atom moved and the spins started along c. All the others leave it out.", "The polarisation is averaged over about 0.1 eV."], "caution": "Some of these results are doubtful; see the notes after them.", "structure": {"cell": {"a": 7.305}, "sites": [["Bi", "2a", 0, 0, 0], ["Cu", "6b", 0, 0.5, 0.5], ["Cr", "8c", 0.25, 0.25, 0.25], ["O", "24g", 0, 0.1804, 0.3015]], "relaxed_in": "r²SCAN+U (U = 3 eV on Cu and 1 eV on Cr)", "starting_structure": "a calculated one from the Alexandria database"}, "values": {"magnetic_order": "ferrimagnetic", "kind_of_order_is_decided_in_this_method": true, "net_moment_μB_per_formula_unit": 6.0, "magnetisation_T": 0.36, "site_moments_μB": {"Cu": -0.65, "Cr": 2.0, "O": -0.14}, "spin_polarisation_at_fermi_level_percent": 100, "whole_band_gap_of_the_insulating_spin_eV": 2.32, "with_spin_orbit": {"sizes_of_spin_moments_μB": {"Cu": 0.65, "Cr": 2.0}, "net_spin_moment_μB_per_formula_unit": 6.0}, "without_it_on_the_same_k_points": {"sizes_of_spin_moments_μB": {"Cu": 0.65, "Cr": 2.0}, "net_spin_moment_μB_per_formula_unit": 6.0}, "list_of_orders": [{"order": "spins opposed in all of the Cr–Cr pairs at 3.66 Å and none at 5.18 Å (no moment on Cu)", "energy_meV_per_magnetic_atom": -56}, {"order": "spins opposed in 2/3 of the Cr–Cr pairs at 3.66 Å and 2/3 at 5.18 Å (no moment on Cu)", "energy_meV_per_magnetic_atom": -34}, {"order": "spins opposed in half of the Cr–Cr pairs at 3.66 Å and half at 5.18 Å (0.2 μB on Cu)", "energy_meV_per_magnetic_atom": -27}, {"order": "spins opposed in 1/3 of the Cr–Cr pairs at 3.66 Å and 2/3 at 5.18 Å (no moment on Cu)", "energy_meV_per_magnetic_atom": -19.5}, {"order": "parallel spins (0.3 μB on Cu)", "energy_meV_per_magnetic_atom": 0}]}, "measured": ["Measured on BiCu3Cr4O12 (A-site ordered quadruple perovskite, low-temperature charge-disproportionated phase, C2/m): saturation moment per atom 0.2825 μB (powder, magnetization measurement).", "Measured on BiCu3Cr4O12 (A-site ordered quadruple perovskite, low-temperature charge-disproportionated phase, C2/m): saturation moment per atom 0.25 μB (powder, SQUID magnetometry)."], "ground_state": {"method": "r²SCAN+U", "program": "dft", "energy_above_hull_meV_per_atom": 32}, "notes_on_the_results": {"notes": ["By their coarse meshes of k-points, the list's energies can be several meV off.", "Spins are opposed in all of the Cr–Cu pairs at 3.16 Å and in none of the Cr–Cr pairs at 3.65 Å. The pairs that O bridges at over 140° are Cr–O–Cr at 3.65 Å (142°), all parallel.", "This is the lowest state found from 17 collinear starts. The list's distances and energies, per Cu or Cr atom, are from rougher runs with fewer k-points, on the structure relaxed from parallel spins. With the two compared states relaxed and with the full k-points, the best other state whose large spins aren't parallel lies 21 meV per Cu or Cr atom higher. The list leaves out further states, from −18.7 up.", "The list's differences are far larger than the final runs', so its states probably have other fillings of the orbitals, and those differences aren't couplings of the spins.", "The electrons with a U may settle in several states, and this is the lowest that a search found in this cell.", "The ground state's Fermi level lies about 0.9 eV below a gap of about 1.0 eV, with 3 holes between them for every 20 atoms. It is a half-metal, with its gap in the minority spin.", "The crystal comes out as a metal with its U, which suits insulators: a U favours moments, and an order of charges or orbitals that would open a gap can be missed."]}}